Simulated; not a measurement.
{"material": "amorphous SiO₂/largely crystalline HfO₂ with an oxide layer of 50% Bi and 50% Ge", "family": "dipole layers between amorphous silica and largely crystalline hafnia", "design": {"dopant": "Ge", "codopant": "Bi", "share": 50}, "added_cations_1e14_per_cm2": {"Bi": 3.63, "Ge": 3.63}, "method": "Learned potentials made this structure. NEP89 quenched the two films, and PET-MAD relaxed them, and then, with every mass set to 25 u, melted the middle of the stack at 5000 K, held it at 3200 K for 4.5 ps, cooled it to 1400 K in 9 ps and then to 100 K, and relaxed it. r²SCAN at 500 eV (PAW, Γ point, dipole correction) then relaxed it for up to 12 steps, towards 0.12 eV/Å. Atoms tagged 0 stayed where the potentials put them, and those tagged 2 moved as one body. The undoped stacks' and crystalline oxides' values were calculated beforehand in the DFT code, with the same PAW files. A threshold shift is the vacuum step of a blank, which is the same stack with a layer of HfO₂, less this stack's.", "check_against_measurements": "This method missed its check: for six elements, differences between mean shifts were 0.32 V off, where 0.25 was allowed and predicting no change gives 0.44. That supports a large change's direction, and not its size. The other quantities are unchecked. No measured shift was compared for Bi. No measured shift was compared for Ge.", "limits": "There is no silicon channel, gate metal or fixed charge, and the layer was put at the interface by hand. The potentials have no explicit long-range electrostatics. PET-MAD's energies favour large dipoles more than r²SCAN's do, so it probably exaggerates differences between layers. The slab's free faces can set its gap. The melt's height is fixed by an assumed volume for each oxide, which the added thickness mostly repeats.", "note": "This is one small glass. Its step scatters from glass to glass by 0.6 to 1.2 V, depending on the layer, so only the mean of many is a prediction. A state's shares are as the DFT code divides it among the atoms, and another division would give other shares.", "zero_of_the_shifts": "The blank only adds HfO₂ to HfO₂, which should shift nothing, yet its vacuum step lies 0.26 ± 0.05 V from that of the stack with no layer, for an unknown cause. So the zero of these shifts is unsure by about that much, and those from the blank were mostly more negative than the measured ones.", "threshold_shift_of_all_cells_V": {"mean": -0.493, "standard_error": 0.067, "cells": 128, "mean_from_the_stack_with_no_layer": -0.228}, "r2SCAN": {"vacuum_step_hafnia_less_silica_eV": -1.304, "slab_gap_eV": 3.429, "highest_filled_state_shares": {"Si": 0.0, "O": 0.95, "Hf": 0.03, "Bi": 0.0, "Ge": 0.01}, "lowest_empty_state_shares": {"Si": 0.01, "O": 0.43, "Hf": 0.01, "Bi": 0.49, "Ge": 0.05}, "threshold_shift_V": -0.069, "largest_force_left_eV_per_angstrom": 0.089, "dopants": {"Bi": {"effective_coordination_number": 3.23, "oxygen_bond_angstrom": 2.155, "share_of_its_oxygens_on_Si": 0.67, "share_of_its_oxygens_on_Hf": 0.25}, "Ge": {"effective_coordination_number": 4.16, "oxygen_bond_angstrom": 1.769, "share_of_its_oxygens_on_Si": 0.29, "share_of_its_oxygens_on_Hf": 0.5}}, "Si_O_Si_bridges": 42, "oxygens_on_one_Si": 12, "O_O_bonds": 0}, "structure_from_the_learned_potentials": {"cell_angstrom": [10.5, 10.5, 29.0], "elements": "Si Si Si O Si O Si O O O O Si Si Si Si O O Si O Si Si O O Si O Si O O Si O O Si O Si O Si Si O Si Si Si O O O O O O O O Si O O O O Si O O O O O O O O O O O O O O O O O O Hf Hf O O O O O O O O O Hf O O O O O O O O Hf O O O Hf O Hf O O Hf O Hf Hf Hf O O O Hf O O Hf Hf O O Hf O O Hf Hf O O O Hf Hf O O Hf Hf O Hf O O O O Hf Hf O O Hf O O O Bi O Ge O Bi Bi O O Ge Ge O Ge O O Bi O O O O O O", "tags": "1011110001110111010111011010011010000100011100000101010010010000010101112111121121112221222121112212112211222222221122221121211112112121121212211111111111111111111111", "positions_angstrom": [[3.635, 5.635, 10.921], [4.583, 10.281, 5.949], [7.373, 7.452, 10.492], [9.68, 0.002, 11.808], [8.371, 9.603, 12.068], [8.178, 4.053, 9.924], [7.96, 3.932, 8.335], [3.571, 0.845, 5.191], [2.392, 4.998, 7.453], [9.017, 8.378, 12.865], [6.146, 7.013, 9.5], [7.235, 5.737, 13.066], [2.43, 1.911, 5.708], [6.694, 0.573, 14.234], [4.859, 2.956, 10.315], [2.879, 0.54, 9.514], [4.439, 0.126, 7.552], [2.442, 3.984, 13.141], [9.932, 1.533, 7.207], [7.643, 3.281, 11.246], [9.818, 1.352, 10.956], [4.793, 4.581, 10.446], [4.771, 2.489, 8.73], [2.24, 1.573, 11.639], [3.644, 2.284, 11.14], [3.667, 1.329, 8.353], [3.122, 6.401, 9.568], [2.744, 3.464, 5.28], [8.448, 7.494, 6.506], [8.609, 5.898, 13.894], [0.855, 1.792, 10.765], [3.612, 7.319, 6.236], [3.824, 4.032, 13.964], [7.721, 10.218, 5.767], [0.664, 5.128, 5.587], [2.115, 6.365, 8.284], [6.062, 6.389, 7.974], [8.903, 2.427, 11.752], [2.249, 4.91, 5.828], [8.604, 1.15, 8.061], [9.87, 1.815, 5.603], [6.304, 2.456, 10.847], [0.392, 8.772, 9.842], [7.583, 9.046, 10.732], [9.361, 3.34, 5.266], [0.924, 1.578, 5.139], [7.606, 2.42, 7.876], [9.434, 7.773, 7.784], [8.337, 8.736, 5.465], [10.089, 7.507, 9.22], [4.711, 6.505, 7.114], [1.953, 2.444, 12.992], [7.852, 10.403, 7.38], [7.229, 10.39, 12.864], [9.651, 4.77, 6.01], [9.295, 4.494, 7.582], [0.662, 6.321, 8.953], [6.132, 10.405, 5.422], [3.072, 6.178, 5.18], [8.849, 6.903, 10.099], [4.128, 8.732, 5.65], [7.008, 7.414, 7.2], [8.808, 6.131, 5.675], [6.715, 4.896, 7.964], [2.352, 7.602, 7.246], [1.691, 3.32, 18.328], [8.712, 0.802, 5.024], [4.03, 6.864, 11.903], [2.51, 1.845, 7.335], [9.061, 1.006, 9.571], [6.93, 6.868, 11.948], [1.264, 4.823, 13.867], [8.625, 1.71, 23.903], [2.974, 7.09, 19.93], [8.374, 10.381, 19.862], [7.218, 5.177, 20.091], [4.491, 7.0, 18.633], [8.595, 3.461, 21.948], [9.709, 5.136, 20.24], [9.686, 3.354, 18.318], [0.941, 8.696, 23.976], [4.47, 8.8, 20.298], [6.876, 3.542, 18.171], [1.947, 1.677, 20.254], [4.75, 5.198, 22.432], [8.629, 8.702, 23.912], [8.592, 10.45, 21.956], [5.032, 1.774, 16.488], [5.87, 3.452, 22.136], [3.38, 1.703, 23.915], [8.598, 6.96, 21.947], [4.469, 1.686, 20.234], [0.625, 6.955, 22.147], [3.029, 3.509, 19.873], [4.402, 3.513, 18.458], [1.924, 5.366, 19.775], [3.381, 8.694, 23.903], [7.339, 6.952, 23.529], [1.807, 0.093, 18.204], [10.005, 5.206, 22.434], [7.902, 8.138, 15.412], [7.182, 8.711, 20.12], [7.334, 3.456, 23.529], [3.346, 6.932, 21.955], [8.432, 6.904, 19.795], [3.124, 10.472, 19.83], [10.005, 8.701, 22.445], [3.34, 10.455, 21.958], [3.341, 3.443, 21.949], [3.379, 5.189, 23.909], [10.006, 1.704, 22.441], [0.939, 1.704, 23.971], [0.936, 5.204, 23.967], [7.337, 10.454, 23.537], [5.827, 8.601, 18.626], [9.972, 6.929, 18.404], [0.618, 3.454, 22.15], [2.09, 10.45, 23.546], [6.19, 8.699, 23.96], [0.619, 10.451, 22.163], [8.298, 3.436, 19.789], [5.699, 5.21, 18.663], [6.184, 5.203, 23.958], [7.36, 9.806, 17.799], [8.626, 5.21, 23.899], [0.409, 5.019, 18.417], [5.597, 1.915, 18.478], [6.978, 6.909, 18.286], [7.206, 1.55, 19.718], [2.089, 6.946, 23.539], [0.448, 8.822, 18.374], [1.884, 8.764, 20.018], [4.749, 1.703, 22.438], [9.73, 8.702, 20.205], [6.187, 1.709, 23.962], [9.693, 1.757, 20.373], [2.201, 7.465, 17.786], [4.757, 8.698, 22.436], [0.545, 1.707, 18.819], [5.865, 10.453, 22.152], [4.64, 10.437, 18.288], [2.089, 3.45, 23.537], [5.871, 6.948, 22.138], [4.445, 5.172, 20.34], [2.531, 4.73, 11.676], [5.468, 3.606, 15.193], [4.658, 5.503, 16.745], [3.684, 6.967, 16.86], [7.896, 0.46, 15.364], [2.434, 9.19, 10.386], [3.917, 10.479, 16.1], [2.353, 10.491, 12.034], [2.95, 6.854, 15.125], [1.312, 6.055, 15.062], [9.145, 7.504, 14.345], [4.714, 8.404, 16.536], [8.378, 9.585, 16.349], [10.051, 9.162, 16.551], [5.398, 10.144, 14.627], [4.717, 7.544, 13.77], [6.298, 2.091, 13.944], [0.88, 5.321, 16.532], [9.796, 0.105, 18.498], [0.348, 7.424, 14.629], [5.984, 5.906, 14.099], [7.222, 4.296, 12.41]]}, "structure_after_r2SCAN": {"cell_angstrom": [10.5, 10.5, 29.0], "elements": "Si Si Si O Si O Si O O O O Si Si Si Si O O Si O Si Si O O Si O Si O O Si O O Si O Si O Si Si O Si Si Si O O O O O O O O Si O O O O Si O O O O O O O O O O O O O O O O O O Hf Hf O O O O O O O O O Hf O O O O O O O O Hf O O O Hf O Hf O O Hf O Hf Hf Hf O O O Hf O O Hf Hf O O Hf O O Hf Hf O O O Hf Hf O O Hf Hf O Hf O O O O Hf Hf O O Hf O O O Bi O Ge O Bi Bi O O Ge Ge O Ge O O Bi O O O O O O", "tags": "1011110001110111010111011010011010000100011100000101010010010000010101112111121121112221222121112212112211222222221122221121211112112121121212211111111111111111111111", "positions_angstrom": [[3.568, 5.632, 11.0], [4.583, 10.281, 5.949], [7.344, 7.426, 10.543], [9.568, -0.051, 11.86], [8.246, 9.592, 12.204], [8.141, 4.043, 9.935], [7.96, 3.932, 8.335], [3.571, 0.845, 5.191], [2.392, 4.998, 7.453], [8.886, 8.375, 13.027], [6.147, 7.002, 9.506], [7.157, 5.661, 13.112], [2.43, 1.911, 5.708], [6.569, 0.563, 14.401], [4.811, 2.95, 10.329], [2.884, 0.528, 9.507], [4.439, 0.126, 7.552], [2.36, 3.971, 13.272], [9.932, 1.533, 7.207], [7.613, 3.253, 11.252], [9.763, 1.274, 10.979], [4.718, 4.572, 10.516], [4.771, 2.489, 8.73], [2.193, 1.567, 11.675], [3.578, 2.294, 11.144], [3.667, 1.329, 8.353], [3.074, 6.372, 9.619], [2.744, 3.464, 5.28], [8.448, 7.494, 6.506], [8.467, 5.866, 14.03], [0.802, 1.716, 10.801], [3.612, 7.319, 6.236], [3.716, 3.969, 14.134], [7.721, 10.218, 5.767], [0.664, 5.128, 5.587], [2.115, 6.365, 8.284], [6.062, 6.389, 7.974], [8.863, 2.382, 11.74], [2.249, 4.91, 5.828], [8.604, 1.15, 8.061], [9.87, 1.815, 5.603], [6.255, 2.452, 10.867], [0.39, 8.794, 9.842], [7.456, 9.015, 10.881], [9.361, 3.34, 5.266], [0.924, 1.578, 5.139], [7.606, 2.42, 7.876], [9.434, 7.773, 7.784], [8.337, 8.736, 5.465], [10.086, 7.528, 9.225], [4.711, 6.505, 7.114], [1.885, 2.443, 13.019], [7.852, 10.403, 7.38], [7.134, 10.413, 13.021], [9.651, 4.77, 6.01], [9.295, 4.494, 7.582], [0.653, 6.338, 8.941], [6.132, 10.405, 5.422], [3.072, 6.178, 5.18], [8.843, 6.959, 10.123], [4.128, 8.732, 5.65], [7.008, 7.414, 7.2], [8.808, 6.131, 5.675], [6.715, 4.896, 7.964], [2.352, 7.602, 7.246], [1.41, 3.38, 18.574], [8.712, 0.802, 5.024], [3.967, 6.881, 11.977], [2.51, 1.845, 7.335], [9.043, 0.951, 9.569], [6.91, 6.756, 11.96], [1.175, 4.759, 14.053], [8.3, 1.783, 24.147], [2.718, 7.144, 20.153], [8.103, 10.442, 20.098], [6.929, 5.24, 20.342], [4.241, 7.06, 18.855], [8.27, 3.534, 22.192], [9.418, 5.193, 20.473], [9.401, 3.426, 18.55], [0.616, 8.769, 24.22], [4.174, 8.862, 20.531], [6.599, 3.608, 18.42], [1.649, 1.732, 20.492], [4.424, 5.272, 22.676], [8.304, 8.776, 24.156], [8.267, 10.523, 22.2], [4.863, 1.819, 16.694], [5.544, 3.525, 22.38], [3.054, 1.776, 24.158], [8.273, 7.034, 22.191], [4.168, 1.766, 20.465], [0.3, 7.028, 22.391], [2.742, 3.576, 20.107], [4.107, 3.59, 18.674], [1.636, 5.436, 19.996], [3.056, 8.767, 24.147], [7.014, 7.025, 23.773], [1.556, 0.157, 18.436], [9.68, 5.28, 22.678], [7.73, 8.097, 15.564], [6.891, 8.796, 20.362], [7.009, 3.529, 23.773], [3.021, 7.005, 22.198], [8.155, 6.967, 20.038], [2.844, 10.532, 20.059], [9.68, 8.775, 22.689], [3.015, 10.528, 22.202], [3.016, 3.516, 22.193], [3.054, 5.263, 24.153], [9.681, 1.777, 22.685], [0.613, 1.778, 24.215], [0.611, 5.277, 24.21], [7.012, 10.527, 23.781], [5.567, 8.667, 18.861], [9.712, 6.986, 18.657], [0.292, 3.527, 22.394], [1.765, 10.523, 23.79], [5.865, 8.773, 24.204], [0.294, 10.524, 22.407], [8.017, 3.498, 20.022], [5.436, 5.274, 18.904], [5.859, 5.276, 24.202], [7.138, 9.766, 17.974], [8.301, 5.284, 24.143], [0.137, 5.079, 18.632], [5.307, 1.992, 18.714], [6.726, 6.968, 18.541], [6.92, 1.587, 19.911], [1.764, 7.019, 23.783], [0.185, 8.873, 18.617], [1.607, 8.809, 20.236], [4.424, 1.777, 22.682], [9.442, 8.765, 20.45], [5.862, 1.782, 24.206], [9.392, 1.82, 20.602], [1.97, 7.498, 17.988], [4.432, 8.771, 22.68], [0.267, 1.763, 19.054], [5.539, 10.526, 22.396], [4.392, 10.508, 18.515], [1.764, 3.523, 23.781], [5.546, 7.021, 22.382], [4.144, 5.251, 20.573], [2.48, 4.766, 11.831], [5.36, 3.603, 15.374], [4.5, 5.589, 16.935], [3.462, 7.016, 17.063], [7.751, 0.43, 15.544], [2.43, 9.198, 10.402], [3.763, 10.513, 16.26], [2.348, 10.489, 12.055], [2.76, 6.83, 15.315], [1.131, 6.003, 15.245], [8.977, 7.476, 14.493], [4.483, 8.466, 16.76], [8.166, 9.54, 16.535], [9.843, 9.165, 16.775], [5.26, 10.156, 14.803], [4.567, 7.428, 13.918], [6.176, 2.095, 14.144], [0.628, 5.33, 16.726], [9.536, 0.143, 18.733], [0.185, 7.377, 14.769], [5.852, 5.791, 14.093], [7.228, 4.216, 12.471]]}, "run_times": ["melt and quench of 2 cells with the learned potential PET-MAD, 64 runs (166 atoms): 2,166 to 7,622 s each on 4 vCPUs (AMD EPYC, Intel Xeon).", "r²SCAN relaxation, 128 runs (166 atoms): 136 to 1,329 s each on 16 vCPUs (AMD EPYC, Intel Xeon).", "HSE06 single point, 4 runs (166 atoms): 404 to 640 s each on 16 vCPUs (AMD EPYC, Intel Xeon)."]}